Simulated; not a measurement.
{"material": "amorphous SiO₂/largely crystalline HfO₂ with an oxide layer of 50% Ca and 50% Po", "family": "dipole layers between amorphous silica and largely crystalline hafnia", "design": {"dopant": "Ca", "codopant": "Po", "share": 50}, "added_cations_1e14_per_cm2": {"Ca": 3.63, "Po": 3.63}, "method": "Learned potentials made this structure. NEP89 quenched the two films, and PET-MAD relaxed them, and then, with every mass set to 25 u, melted the middle of the stack at 5000 K, held it at 3200 K for 4.5 ps, cooled it to 1400 K in 9 ps and then to 100 K, and relaxed it. r²SCAN at 500 eV (PAW, Γ point, dipole correction) then relaxed it for up to 12 steps, towards 0.12 eV/Å. Atoms tagged 0 stayed where the potentials put them, and those tagged 2 moved as one body. The undoped stacks' and crystalline oxides' values were calculated beforehand in the DFT code, with the same PAW files. A threshold shift is the vacuum step of a blank, which is the same stack with a layer of HfO₂, less this stack's.", "check_against_measurements": "This method missed its check: for six elements, differences between mean shifts were 0.32 V off, where 0.25 was allowed and predicting no change gives 0.44. That supports a large change's direction, and not its size. The other quantities are unchecked. No measured shift was compared for Ca. No measured shift was compared for Po.", "limits": "There is no silicon channel, gate metal or fixed charge, and the layer was put at the interface by hand. The potentials have no explicit long-range electrostatics. PET-MAD's energies favour large dipoles more than r²SCAN's do, so it probably exaggerates differences between layers. The slab's free faces can set its gap. The melt's height is fixed by an assumed volume for each oxide, which the added thickness mostly repeats.", "note": "This is one small glass. Its step scatters from glass to glass by 0.6 to 1.2 V, depending on the layer, so only the mean of many is a prediction. A state's shares are as the DFT code divides it among the atoms, and another division would give other shares.", "zero_of_the_shifts": "The blank only adds HfO₂ to HfO₂, which should shift nothing, yet its vacuum step lies 0.26 ± 0.05 V from that of the stack with no layer, for an unknown cause. So the zero of these shifts is unsure by about that much, and those from the blank were mostly more negative than the measured ones.", "threshold_shift_of_all_cells_V": {"mean": -0.968, "standard_error": 0.074, "cells": 127, "mean_from_the_stack_with_no_layer": -0.707}, "r2SCAN": {"vacuum_step_hafnia_less_silica_eV": -0.241, "slab_gap_eV": 3.374, "highest_filled_state_shares": {"O": 0.92, "Si": 0.01, "Hf": 0.04, "Po": 0.0, "Ca": 0.03}, "lowest_empty_state_shares": {"O": 0.49, "Si": 0.01, "Hf": 0.04, "Po": 0.45, "Ca": 0.01}, "threshold_shift_V": -1.366, "largest_force_left_eV_per_angstrom": 0.098, "dopants": {"Ca": {"effective_coordination_number": 5.47, "oxygen_bond_angstrom": 2.366, "share_of_its_oxygens_on_Si": 0.22, "share_of_its_oxygens_on_Hf": 0.78}, "Po": {"effective_coordination_number": 3.87, "oxygen_bond_angstrom": 2.077, "share_of_its_oxygens_on_Si": 0.43, "share_of_its_oxygens_on_Hf": 0.29}}, "Si_O_Si_bridges": 44, "oxygens_on_one_Si": 8, "O_O_bonds": 0}, "structure_from_the_learned_potentials": {"cell_angstrom": [10.5, 10.5, 29.0], "elements": "O O O Si O Si O Si O O O Si Si O Si O Si O O Si O O O Si Si O O O Si Si O Si O Si O Si O Si O Si O O Si O Si O O O O Si O O O O O O O O O O Si O Si O Si O O O O O Si O Hf Hf O Hf O O O O O O Hf O Hf Hf O Hf O Hf O O O O O Hf Hf Hf O O Hf O Hf O O O O Hf Hf O O O Hf O O O Hf O O Hf O O O Hf O O O O O O Hf O Hf O O O Hf O O Hf O O Hf O Po Po O O O O Ca O Ca O O Ca Po O O O O Ca Po O", "tags": "11101001101000111110100100000011100101010110010010110101001111001000111022211212212212111122111211121212112121212212112221222121211121221212122111111111111111111111", "positions_angstrom": [[2.607, 5.87, 9.941], [3.729, 2.06, 12.091], [4.445, 0.964, 9.814], [3.048, 6.274, 8.446], [5.729, 5.834, 9.783], [3.704, 4.766, 5.981], [3.866, 1.414, 7.492], [2.574, 1.359, 13.048], [2.377, 7.847, 11.766], [5.513, 8.206, 5.366], [1.473, 9.373, 18.118], [8.765, 9.824, 6.299], [5.03, 0.634, 8.308], [2.208, 0.648, 5.543], [2.732, 9.394, 11.343], [1.966, 0.061, 12.194], [5.641, 7.245, 9.013], [6.866, 9.726, 12.374], [8.467, 1.539, 9.836], [8.962, 6.721, 6.49], [2.176, 5.372, 12.562], [8.94, 5.704, 7.77], [10.147, 10.12, 5.455], [1.853, 6.309, 11.309], [7.987, 1.631, 8.286], [7.657, 6.452, 5.52], [0.04, 3.918, 8.927], [5.44, 9.821, 7.417], [5.764, 9.775, 5.81], [8.961, 4.293, 8.567], [1.581, 2.461, 13.666], [5.77, 8.771, 11.651], [1.192, 1.514, 8.653], [3.611, 1.467, 5.891], [2.461, 5.691, 5.378], [6.299, 6.078, 13.229], [8.666, 0.412, 7.489], [9.667, 0.994, 10.777], [1.766, 6.825, 7.625], [1.141, 10.429, 9.021], [6.324, 6.992, 7.564], [7.908, 4.366, 9.826], [4.018, 2.397, 10.534], [6.371, 1.542, 8.359], [6.106, 6.777, 5.958], [9.138, 0.494, 12.201], [8.414, 3.063, 7.637], [5.112, 5.533, 5.555], [2.366, 9.684, 9.789], [1.471, 6.856, 6.016], [6.18, 8.373, 10.09], [10.355, 10.233, 9.999], [4.819, 0.511, 5.215], [7.606, 6.564, 14.026], [8.879, 8.308, 6.895], [5.338, 3.377, 10.471], [3.632, 4.993, 7.602], [3.628, 3.132, 5.569], [4.325, 9.477, 11.653], [0.243, 2.222, 10.943], [7.91, 0.184, 13.224], [5.569, 7.387, 12.515], [1.202, 9.896, 5.961], [1.726, 8.403, 5.482], [6.43, 4.584, 10.501], [1.096, 9.805, 7.566], [4.09, 7.516, 8.645], [7.354, 10.024, 5.482], [9.699, 5.809, 17.991], [2.625, 3.103, 9.981], [1.046, 2.798, 9.634], [10.402, 6.494, 5.748], [4.094, 9.384, 23.351], [9.351, 9.379, 23.364], [5.241, 0.631, 23.785], [3.015, 9.395, 19.627], [1.671, 4.064, 20.064], [0.315, 2.379, 21.967], [10.307, 8.022, 13.324], [5.566, 5.883, 21.966], [5.237, 4.134, 23.781], [4.22, 7.702, 19.992], [4.09, 5.88, 23.351], [8.097, 2.379, 21.78], [5.706, 0.588, 18.537], [1.432, 0.631, 22.249], [7.031, 4.137, 20.029], [0.522, 7.466, 18.258], [4.433, 6.167, 17.997], [8.286, 5.852, 19.566], [0.318, 9.38, 21.968], [8.092, 5.882, 21.78], [9.921, 5.162, 13.694], [7.396, 1.57, 13.845], [5.454, 1.32, 15.797], [1.427, 7.63, 22.245], [1.156, 4.406, 14.448], [3.121, 2.449, 19.667], [6.937, 7.611, 20.158], [2.801, 0.636, 23.724], [0.49, 0.754, 18.346], [10.494, 7.625, 23.779], [3.16, 5.866, 19.594], [5.236, 7.631, 23.782], [7.081, 6.174, 17.985], [6.938, 0.624, 20.185], [8.055, 0.631, 23.742], [5.618, 7.67, 18.519], [4.091, 2.38, 23.353], [4.192, 4.136, 19.737], [2.84, 5.877, 21.762], [9.713, 2.409, 18.116], [1.428, 4.129, 22.246], [2.846, 9.392, 21.764], [1.777, 2.371, 18.054], [5.572, 9.384, 21.972], [8.303, 2.45, 19.644], [0.069, 3.987, 16.118], [2.797, 4.132, 23.72], [9.349, 2.376, 23.363], [0.312, 5.878, 21.963], [3.742, 3.329, 15.435], [8.052, 7.631, 23.737], [6.682, 4.131, 22.262], [10.494, 4.128, 23.781], [4.435, 9.412, 18.049], [2.844, 2.378, 21.763], [8.528, 9.89, 14.531], [2.798, 7.633, 23.714], [1.689, 0.635, 20.084], [8.216, 9.358, 19.729], [10.068, 7.909, 16.385], [9.346, 5.877, 23.362], [9.456, 0.424, 19.601], [8.051, 4.13, 23.736], [8.101, 9.388, 21.781], [0.418, 4.126, 18.268], [10.498, 0.628, 23.784], [1.678, 7.641, 20.052], [6.686, 0.632, 22.266], [4.23, 0.613, 19.958], [5.571, 2.381, 21.973], [6.681, 7.632, 22.263], [9.505, 4.165, 19.81], [10.446, 9.344, 15.04], [5.726, 3.003, 14.444], [0.275, 6.363, 10.963], [2.014, 5.897, 15.22], [3.354, 0.578, 14.236], [6.976, 9.401, 18.164], [3.401, 6.734, 13.896], [1.711, 5.834, 18.156], [5.702, 4.197, 17.965], [9.462, 7.794, 19.505], [10.213, 0.359, 16.497], [8.698, 5.684, 15.911], [3.426, 1.473, 16.166], [5.187, 5.354, 14.11], [7.044, 3.782, 15.754], [4.416, 2.16, 18.014], [6.772, 5.022, 12.038], [8.529, 1.966, 16.154], [9.295, 6.588, 12.417], [7.108, 2.072, 18.077]]}, "structure_after_r2SCAN": {"cell_angstrom": [10.5, 10.5, 29.0], "elements": "O O O Si O Si O Si O O O Si Si O Si O Si O O Si O O O Si Si O O O Si Si O Si O Si O Si O Si O Si O O Si O Si O O O O Si O O O O O O O O O O Si O Si O Si O O O O O Si O Hf Hf O Hf O O O O O O Hf O Hf Hf O Hf O Hf O O O O O Hf Hf Hf O O Hf O Hf O O O O Hf Hf O O O Hf O O O Hf O O Hf O O O Hf O O O O O O Hf O Hf O O O Hf O O Hf O O Hf O Po Po O O O O Ca O Ca O O Ca Po O O O O Ca Po O", "tags": "11101001101000111110100100000011100101010110010010110101001111001000111022211212212212111122111211121212112121212212112221222121211121221212122111111111111111111111", "positions_angstrom": [[2.612, 5.83, 9.92], [3.707, 1.978, 12.086], [4.433, 0.937, 9.807], [3.048, 6.274, 8.446], [5.703, 5.792, 9.749], [3.704, 4.766, 5.981], [3.866, 1.414, 7.492], [2.547, 1.22, 12.998], [2.33, 7.772, 11.724], [5.513, 8.206, 5.366], [1.507, 9.249, 17.884], [8.765, 9.824, 6.299], [5.03, 0.634, 8.308], [2.208, 0.648, 5.543], [2.7, 9.305, 11.29], [1.909, -0.018, 12.098], [5.636, 7.217, 9.006], [6.816, 9.701, 12.315], [8.458, 1.532, 9.835], [8.962, 6.721, 6.49], [2.08, 5.27, 12.481], [8.94, 5.704, 7.77], [10.147, 10.12, 5.455], [1.787, 6.248, 11.251], [7.987, 1.631, 8.286], [7.657, 6.452, 5.52], [0.04, 3.918, 8.927], [5.44, 9.821, 7.417], [5.764, 9.775, 5.81], [8.961, 4.293, 8.567], [1.53, 2.293, 13.622], [5.736, 8.723, 11.617], [1.207, 1.51, 8.66], [3.611, 1.467, 5.891], [2.461, 5.691, 5.378], [6.252, 6.03, 13.189], [8.666, 0.412, 7.489], [9.664, 0.965, 10.756], [1.766, 6.825, 7.625], [1.15, 10.421, 9.013], [6.324, 6.992, 7.564], [7.896, 4.356, 9.814], [4.003, 2.358, 10.54], [6.371, 1.542, 8.359], [6.106, 6.777, 5.958], [9.148, 0.403, 12.156], [8.414, 3.063, 7.637], [5.112, 5.533, 5.555], [2.362, 9.623, 9.738], [1.471, 6.856, 6.016], [6.192, 8.336, 10.069], [10.348, 10.223, 9.956], [4.819, 0.511, 5.215], [7.578, 6.536, 13.93], [8.879, 8.308, 6.895], [5.323, 3.337, 10.474], [3.632, 4.993, 7.602], [3.628, 3.132, 5.569], [4.288, 9.413, 11.588], [0.226, 2.202, 10.931], [7.914, 0.083, 13.171], [5.531, 7.338, 12.465], [1.202, 9.896, 5.961], [1.726, 8.403, 5.482], [6.407, 4.55, 10.475], [1.096, 9.805, 7.566], [4.09, 7.516, 8.645], [7.354, 10.024, 5.482], [9.732, 5.689, 17.803], [2.619, 3.085, 9.998], [1.042, 2.794, 9.636], [10.402, 6.494, 5.748], [4.106, 9.249, 23.131], [9.363, 9.244, 23.143], [5.253, 0.496, 23.565], [3.051, 9.272, 19.407], [1.682, 3.914, 19.839], [0.327, 2.244, 21.747], [10.341, 7.781, 13.288], [5.579, 5.748, 21.746], [5.249, 3.999, 23.56], [4.25, 7.587, 19.762], [4.102, 5.746, 23.131], [8.109, 2.244, 21.56], [5.756, 0.459, 18.303], [1.444, 0.496, 22.029], [7.048, 4.012, 19.795], [0.543, 7.345, 18.084], [4.457, 6.04, 17.777], [8.301, 5.732, 19.367], [0.33, 9.246, 21.748], [8.104, 5.748, 21.56], [9.786, 4.96, 13.453], [7.46, 1.486, 13.801], [5.471, 1.138, 15.602], [1.439, 7.495, 22.025], [1.007, 4.238, 14.271], [3.149, 2.325, 19.46], [6.944, 7.471, 19.926], [2.813, 0.501, 23.504], [0.52, 0.621, 18.153], [10.506, 7.49, 23.558], [3.186, 5.75, 19.383], [5.249, 7.496, 23.562], [7.124, 6.065, 17.745], [6.962, 0.494, 19.954], [8.067, 0.496, 23.522], [5.638, 7.551, 18.286], [4.104, 2.246, 23.133], [4.207, 4.016, 19.535], [2.852, 5.743, 21.542], [9.773, 2.279, 17.987], [1.44, 3.994, 22.026], [2.858, 9.257, 21.544], [1.822, 2.24, 17.81], [5.584, 9.249, 21.752], [8.315, 2.325, 19.447], [-0.113, 3.796, 15.91], [2.809, 3.997, 23.5], [9.361, 2.242, 23.143], [0.324, 5.743, 21.743], [3.784, 3.163, 15.267], [8.064, 7.497, 23.517], [6.694, 3.997, 22.042], [10.506, 3.993, 23.561], [4.445, 9.295, 17.797], [2.856, 2.244, 21.542], [8.518, 9.67, 14.388], [2.81, 7.498, 23.494], [1.719, 0.515, 19.856], [8.228, 9.218, 19.522], [10.046, 7.844, 16.247], [9.358, 5.742, 23.142], [9.483, 0.248, 19.364], [8.063, 3.995, 23.516], [8.113, 9.254, 21.561], [0.429, 4.013, 18.098], [10.51, 0.493, 23.564], [1.707, 7.521, 19.833], [6.698, 0.497, 22.046], [4.263, 0.474, 19.722], [5.583, 2.246, 21.753], [6.694, 7.497, 22.043], [9.522, 4.057, 19.622], [10.45, 9.242, 14.9], [5.753, 2.861, 14.338], [0.224, 6.302, 10.856], [1.882, 5.655, 15.134], [3.286, 0.374, 14.153], [7.002, 9.266, 17.939], [3.293, 6.567, 13.907], [1.732, 5.713, 17.96], [5.727, 4.082, 17.782], [9.482, 7.662, 19.321], [10.257, 0.299, 16.264], [8.615, 5.655, 15.818], [3.465, 1.336, 16.037], [5.14, 5.286, 14.044], [7.012, 3.712, 15.613], [4.46, 2.048, 17.812], [6.75, 4.978, 12.005], [8.672, 2.027, 15.988], [9.242, 6.493, 12.306], [7.16, 1.948, 17.854]]}, "run_times": ["melt and quench of 2 cells with the learned potential PET-MAD, 64 runs (164 atoms): 1,978 to 8,835 s each on 4 vCPUs (AMD EPYC, Intel Xeon).", "r²SCAN relaxation, 127 runs (164 atoms): 495 to 2,556 s each on 16 vCPUs (AMD EPYC, Intel Xeon).", "HSE06 single point, 4 runs (164 atoms): 1,406 to 2,789 s each on 16 vCPUs (Intel Xeon)."]}